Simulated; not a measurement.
{"formula": "VCu5Al2", "space_group": "P4/mmm", "property": "altermagnetism and spin splitting", "method": {"name": "r²SCAN", "program": "dft", "known_error": "Its classing of a given order agreed with a second analysis for all 137 antiferromagnets in our tests, so it is as sure as the calculated order and structure."}, "notes": ["In the calculated order, spins are opposed in all of the V–V pairs at 4.12 Å and in none at 5.83 Å. The real crystal's pattern can be another.", "The remaining notes are on the crystal's structure and ground state.", "r²SCAN can give a metal moments that are too large, or that the real one lacks, and can choose the wrong order."], "values": {"is_altermagnet": false, "largest_spin_moment_within_a_sphere_μB": 1.88}, "structure": {"cell": {"a": 4.12, "c": 5.946}, "sites": [["V", "1a", 0, 0, 0], ["Cu", "1d", 0.5, 0.5, 0.5], ["Cu", "4i", 0, 0.5, 0.257], ["Al", "1b", 0, 0, 0.5], ["Al", "1c", 0.5, 0.5, 0]], "relaxed_in": "r²SCAN", "starting_structure": "a calculated one from the Open Quantum Materials Database"}, "ground_state": {"method": "r²SCAN", "program": "dft", "energy_above_hull_meV_per_atom": 65, "magnetic_order": "antiferromagnetic"}, "notes_on_the_results": {"notes": ["It isn't an altermagnet, since a translation takes one spin's atoms to the other's, which makes the two spins' bands the same at every k-point. None of the orders that were searched is one."]}}